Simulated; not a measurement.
{"formula": "K3NaTl4Br8", "space_group": "R-3m", "property": "electric field gradients and quadrupole couplings", "method": {"name": "r²SCAN+rVV10", "program": "dft", "known_error": "In our tests on 74 crystals, 83 quadrupole couplings of various elements lay typically 10% from the measured ones, and within 25% four times in five, though small ones can be far off."}, "notes": ["The gradients are for atoms at rest. Vzz is the tensor's principal value of largest size. A coupling is the size of eQVzz/h, for the isotope's tabulated quadrupole moment Q (Stone, IAEA, INDC(NDS)-0833, 2021). A site's number counts its element's sites in the structure's order.", "Spin–orbit coupling is left out, which can move the gradients at and beside Tl. In our tests it moved some heavy elements' by next to nothing, and Bi's in Bi₂Se₃ by over half.", "We haven't compared a gradient at Tl1 and Tl2 with measurement, so the known error doesn't cover it.", "The remaining notes are on the crystal's structure and ground state.", "Without spin–orbit coupling, the gap in r²SCAN+rVV10 of a halide of Tl or Pb is typically about 10% too narrow.", "With spin–orbit coupling a gap in r²SCAN+rVV10 is usually too narrow, so it needn't be nearer the real one than the gap without."], "caution": "Some of these results are doubtful; see the notes after them.", "structure": {"cell": {"a": 9.127, "c": 22.898}, "sites": [["K", "9d", 0.5, 0, 0.5], ["Na", "3b", 0, 0, 0.5], ["Tl", "3a", 0, 0, 0], ["Tl", "9e", 0.5, 0, 0], ["Br", "6c", 0, 0, 0.2474], ["Br", "18h", 0.1606, 0.8394, 0.5779]], "relaxed_in": "r²SCAN+rVV10", "starting_structure": "a calculated one from the Alexandria database"}, "values": {"sites": {"K": {"Vzz_1e21_V_per_m2": 0.33, "asymmetry": 0.86, "isotope": "39K", "quadrupole_coupling_size_MHz": 0.486, "highest_NQR_line_MHz": 0.271}, "Na": {"Vzz_1e21_V_per_m2": -0.01, "asymmetry": 0.0, "isotope": "23Na", "quadrupole_coupling_size_MHz": 0.026, "highest_NQR_line_MHz": 0.013}, "Tl1": {"Vzz_1e21_V_per_m2": -1.27, "asymmetry": 0.0}, "Tl2": {"Vzz_1e21_V_per_m2": -2.35, "asymmetry": 0.73}, "Br1": {"Vzz_1e21_V_per_m2": 1.01, "asymmetry": 0.0, "Vzz_axis": "along c", "isotope": "79Br", "quadrupole_coupling_size_MHz": 7.53, "highest_NQR_line_MHz": 3.77}, "Br2": {"Vzz_1e21_V_per_m2": 3.16, "asymmetry": 0.27, "Vzz_axis": "along its bonds to Na and Tl", "isotope": "79Br", "quadrupole_coupling_size_MHz": 23.6, "highest_NQR_line_MHz": 11.9}}}, "ground_state": {"method": "r²SCAN+rVV10", "program": "dft", "energy_above_hull_meV_per_atom": 30, "magnetic_order": "none"}, "notes_on_the_results": {"notes": ["By Löwdin's projections, Br1's p orbital along the axis of Vzz holds 1.85 electrons, and the two across it 1.86 each on average; Br2's p orbital along the axis of Vzz holds 1.85 electrons, and the two across it 1.86 each on average. These counts move charge from anions to cations, so they compare only between sites with like neighbours, and to about 0.03 electron. In our tests an imbalance of under 0.2 electron followed the gradient poorly.", "Where the asymmetry is near 1, Vzz's sign and axis say little."]}, "run_times": {"this_property": ["r²SCAN+rVV10 single point with electric field gradients (16 atoms, 4×4×4 k-mesh): 42 s on 4 vCPUs (Intel Xeon).", "r²SCAN+rVV10 single point (16 atoms, 4×4×4 k-mesh): 62 s on 4 vCPUs (Intel Xeon).", "Together these used 6.9 vCPU-minutes."]}}